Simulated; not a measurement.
{"formula": "TlBiPo2", "space_group": "R-3m", "property": "band gap", "method": {"name": "HSE06, without phonons or spin–orbit coupling, but for the values that name the coupling", "program": "dft", "known_error": "In our tests on 27 semiconductors to which it gave under 1 eV, HSE06 missed the measured gap by 0.2 eV on average."}, "notes": ["HSE06's band edges were sought on its k-mesh, at points where the ground state's bands lie at or near their edges, and where its own levels pointed to a narrower gap. So a place that symmetry doesn't fix is usually taken from those bands, and is only rough.", "The change that spin–orbit coupling makes to the gap is from HSE06 made self-consistent with it.", "In our tests on 16 gaps under 4 eV, HSE06 with the coupling was 0.2 eV narrower than measured on average, and it can be 1 eV narrower in an ionic crystal.", "Coordinates of k are in the reciprocal axes of the conventional cell.", "The remaining notes are on the crystal's structure and ground state.", "Nearly all the compounds of Po from which the hull is built are copies of like elements' compounds, so a missing competing phase is likelier than usual."], "caution": "Some of these results are doubtful; see the notes after them.", "structure": {"cell": {"a": 4.625, "c": 23.704}, "sites": [["Tl", "3a", 0, 0, 0], ["Bi", "3b", 0, 0, 0.5], ["Po", "6c", 0, 0, 0.2435]], "relaxed_in": "r²SCAN+rVV10", "starting_structure": "a guess, made by putting other elements into another crystal's structure, with its cell estimated from like compounds, by learned potentials and a fit to DFT's volumes"}, "values": {"band_gap_eV": 0.11, "gap_type": "indirect", "valence_top_at": "near k = (0.14, 0, 1.1)", "conduction_bottom_at": "Γ", "least_direct_gap_eV": 0.19, "least_direct_gap_at": "Γ", "band_gap_with_spin_orbit_eV": 0.0}, "ground_state": {"method": "r²SCAN+rVV10", "program": "dft", "energy_above_hull_meV_per_atom": 0, "band_gap_eV": 0.08, "band_gap_with_spin_orbit_eV": 0.0, "magnetic_order": "none"}, "notes_on_the_results": {"notes": ["With the coupling, any gap is under 0.05 eV.", "The remaining notes are on the crystal's structure and ground state.", "Spin–orbit coupling takes the ground state's density of states at the Fermi level from 0.00 to 0.04 per eV per atom."]}, "run_times": {"this_property": ["HSE06 single point with band energies, 4 runs (4 atoms, 108 k-points, bands at 3 k-points): 15 to 45 s each on 16 vCPUs, summing to 1.8 min.", "HSE06+SOC single point with band energies (4 atoms, 108 k-points, bands at 2 k-points): 4.0 min on 16 vCPUs (Intel Xeon).", "Together these used 93 vCPU-minutes."]}}